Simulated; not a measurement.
{"formula": "Ti3WN4", "space_group": "Pm-3m", "property": "vacancy", "of": {"defect": "N vacancy", "charge": 0}, "method": {"name": "r²SCAN supercell, relaxed in a fixed cell", "program": "dft", "known_error": "In 25 pure metals the vacancy's energy was 0.3 eV from the measured one on average and up to 1.1 eV off; no alloy or metallic compound was checked, and of magnetic compounds only two oxides, whose O vacancies were 0.3 and 0.9 eV too high."}, "notes": ["An element's sites are numbered in the order in which the structure lists them.", "The values leave out spin–orbit coupling."], "values": {"formation_energy_with_its_atom_put_in_its_element_eV": null, "element_as": null, "change_of_net_moment_muB": null}, "structure": {"cell": {"a": 4.253}, "sites": [["Ti", "3c", 0, 0.5, 0.5], ["W", "1a", 0, 0, 0], ["N", "1b", 0.5, 0.5, 0.5], ["N", "3d", 0.5, 0, 0]], "relaxed_in": "r²SCAN", "starting_structure": "an ordered model of a disordered alloy, made by putting other elements into a structure from the Materials Project or the Crystallography Open Database and relaxing it with the learned potential PET-OMat"}, "ground_state": {"method": "r²SCAN", "program": "dft", "energy_above_hull_meV_per_atom": 138, "magnetic_order": "none"}, "notes_on_the_results": {"notes": ["Its energy isn't settled. The crystal itself has a lower form, into which the defect lets it relax. With the atom put back, the supercell of 72 atoms relaxes to 3 meV per atom under the crystal, or 0.23 eV in all. There W has moved furthest, by 0.18 Å, and to within 0.1 Å the space group is P-1. In a metal, so small a gain may come from the sampling of k-points. In a supercell of 72 atoms that repeats every 9.5 Å, the calculation gave 1.40 eV for the vacancy on N2, against N₂ molecules. The vacancy is set against the supercell relaxed without it, which lies 0.23 eV under the undistorted crystal. A lone vacancy's energy in this crystal may be very different, so nothing here counts as a value. A learned potential (PET-OMat) finds the crystal itself ready to distort, as DFT does, so DFT started from the undistorted crystal. Other minima weren't looked for, and one may be lower."]}, "run_times": {"this_property": ["The learned potential PET-OMat, relaxations of a supercell with a vacancy (71 atoms, 2 defect positions): 28 s on 16 vCPUs (AMD EPYC).", "r²SCAN relaxation in a fixed cell (71 atoms, 3×3×3 k-mesh, 10 steps): 4 s on one H100 GPU.", "r²SCAN relaxation in a fixed cell, 2 runs (3×3×3 k-mesh, 8 steps): 69 s (71 atoms) and 84 s (72 atoms) on 16 vCPUs (AMD EPYC).", "r²SCAN single point, 7 runs: from 19 s (8 atoms, 1,944 k-points) to 3.0 min (71 atoms, 6×6×6 k-mesh) on 16 vCPUs (AMD EPYC), summing to 8.8 min.", "r²SCAN single point (8 atoms, 243 k-points): 16 s on 4 vCPUs (Intel Xeon Platinum 8488C).", "Together these used 3.2 vCPU-hours and 4 s of an H100.", "Its runs, timed or not, include those on the perfect crystal, but not any shared ones behind its element's energy."]}}